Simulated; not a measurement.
{"material": "monolayer InSe on Ni(110)", "family": "contacts to monolayer semiconductors", "design": {"channel": "InSe", "contact": "Ni", "face": "(110)"}, "method": "r²SCAN+rVV10 with PAW at 420 eV and 0.1 eV of Gaussian smearing relaxes one sheet on a slab at least 6.5 Å thick, from a structure that the learned potential PET-MAD has chosen and relaxed. A metal's values are the mean of two thicknesses. The free sheet's band edges are HSE06's, with spin–orbit shifts from r²SCAN in VASP.", "check_against_measurements": {"summary": "Against published spectra of 18 monolayers on clean conductors (such as those of Bruix et al.), hole barriers were 0.20 eV off (root mean square, and 0.64 at worst), and the change from one channel to another 0.13 eV off, while three monolayer transistors' electron barriers (Xing et al. and Liu et al.) were 0.16 to 0.63 eV under the calculated ones. The change from one contact to another is much less sure: in those spectra it was 0.23 eV off, no better than predicting no change (0.20), and in devices, mostly of thicker flakes that were calculated as one sheet, it was 0.34 eV off against 0.42, a gain that rests on one laboratory's series, with only 5 of 14 large calculated changes measured at half their size or more. One more measured contact gave no result, as its relaxation didn't settle. A later comparison, with one spectrum each of MoSSe, WSSe, PtTe₂, phosphorene, arsenene and PbI₂ (such as that of Sakano et al.), was worse: their hole barriers were 0.38 eV off (0.73 for phosphorene), and a change of channel 0.41 eV, against 0.73 for predicting none. Beyond those, only the dichalcogenides of Mo and W, PtSe₂, InSe and GaSe were compared. The other properties, the metallic compounds and most of the other contacts weren't.", "properties": {"electron barrier": {"bar": "missed, with an error of 0.23 eV in a change of contact in spectra, against 0.20 for predicting no change, though it met the bar in devices and, over all the spectra, for a change of channel", "least_change_taken_as_resolved": "0.45 eV"}, "hole barrier": {"bar": "missed, with an error of 0.23 eV in a change of contact in spectra, against 0.20 for predicting no change, though it met the bar in devices and, over all the spectra, for a change of channel", "least_change_taken_as_resolved": "0.45 eV"}}, "failed": {"a barrier's change between two contacts, against spectra": "an error in a change of 0.23 eV, against a bar of 0.40 and 0.20 for predicting no change, though it beat that against devices"}}, "no_result": "The electrons did not reach self-consistency.", "run_times": ["starting structure from the learned potential PET-MAD, 2 runs (76 to 84 atoms): 58 to 61 s each on 16 vCPUs (AMD EPYC).", "r²SCAN+rVV10 relaxation in our DFT code, 2 runs (76 to 84 atoms): 978 to 2,537 s each on 60 vCPUs (AMD EPYC).", "r²SCAN+rVV10 single point in our DFT code (76 atoms): 2,161 s on 60 vCPUs (AMD EPYC).", "r²SCAN+rVV10 single points on the whole and its two parts in our DFT code, 2 runs (76 to 84 atoms): 3,696 to 6,842 s each on 60 vCPUs (AMD EPYC).", "r²SCAN+rVV10 single point in our DFT code, with no result: 11,584 s on 60 vCPUs (AMD EPYC)."]}